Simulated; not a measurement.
{"formula": "Y3AlSe6", "space_group": "Cmc2_1", "property": "refractive index and optical absorption", "method": {"name": "r²SCAN+rVV10 by independent particles, moved to HSE06's gap, without excitons, local fields, phonons or spin–orbit coupling", "program": "dft", "known_error": "In our tests on 54 crystals with direct gaps over 1.2 eV, it missed the refractive index measured below the gap by 3% on average, while Abbe numbers were about a quarter too high, and absorption near the edge was often only half the measured."}, "notes": ["The onsets share the error of HSE06's gap. In our tests on 150 semiconductors to which it gave 1 to 4 eV, HSE06 missed the measured gap by 0.3 eV on average, and was up to about 1 eV too narrow in ionic ones.", "Coordinates of k are in the reciprocal axes of the conventional cell.", "The remaining notes are on the crystal's structure and ground state.", "The gap in r²SCAN+rVV10 is typically 20 to 30% too narrow, by our tests."], "caution": "Some of these results are doubtful; see the notes after them.", "structure": {"cell": {"a": 11.152, "b": 13.795, "c": 6.698}, "sites": [["Y", "4a", 0, 0.0969, 0], ["Y", "8b", 0.183, 0.4014, 0.0986], ["Al", "4a", 0, 0.2973, 0.6368], ["Se", "4a", 0, 0.2813, 0.2836], ["Se", "4a", 0, 0.4585, 0.7785], ["Se", "8b", 0.1633, 0.0344, 0.2978], ["Se", "8b", 0.1668, 0.2321, 0.813]], "relaxed_in": "r²SCAN+rVV10", "starting_structure": "a calculated one from the Alexandria database"}, "values": {"refractive_index_at_long_wavelengths": 2.55, "electronic_permittivity": 6.51, "refractive_index_at_589_nm": 2.73, "refractive_index_at_589_nm_by_polarisation": {"along a": 2.78, "along b": 2.69, "along c": 2.73}, "birefringence_at_long_wavelengths": 0.061, "birefringence_at_589_nm": 0.085, "abbe_number": null, "onset_of_direct_absorption_at_1_per_μm_eV": 2.82, "onset_above_band_gap_eV": 0.2, "onset_of_direct_absorption_at_10_per_μm_eV": 3.5, "direct_absorption_at_589_nm_per_μm": 0, "efficiency_of_an_ideal_solar_cell_0.5_μm_thick_by_direct_absorption_percent": 6.9}, "ground_state": {"method": "r²SCAN+rVV10", "program": "dft", "energy_above_hull_meV_per_atom": 2, "magnetic_order": "none"}, "notes_on_the_results": {"notes": ["Every transition is moved up by 0.48 eV, which makes the least direct gap 2.62 eV, as in HSE06. That is also its band gap.", "The transition across r²SCAN+rVV10's least direct gap, at the zone-boundary point k = (0, 1, 0), is forbidden or nearly so: its Kane energy 2|p|²/m is under 0.01 eV. The first transition at that point whose mean Kane energy is 1 eV or more lies 0.61 eV higher.", "Some polarisation reaches 1 per μm at 2.75 eV, and at 2.94 eV all of them do, a spread of 0.18 eV. By axis, it is first reached at 2.75 eV along a, 2.94 eV along b and 2.92 eV along c.", "Up to 10 eV, the mean ε₂, smoothed by 0.1 eV, has a peak of 12 at 5.5 eV.", "The mean index rises by 0.1778 from 656 to 486 nm, for an Abbe number of 9.8, which doesn't count, since the crystal absorbs at or near those wavelengths.", "Sunlight (AM1.5G) offers 4.9 mA/cm² above the band gap of 2.62 eV, of which a film 500 nm thick on a mirror, with no reflection at its front, absorbs 3.2. With only the radiative loss of a perfect absorber with that gap, a film's efficiency would be 6.9%.", "Spin–orbit coupling, which is left out, narrows the band gap by 0.05 eV, and may move the onsets by as much."]}, "run_times": {"this_property": ["HSE06 single point with band energies (20 atoms, 16 k-points, bands at 3 k-points): 93 s on 16 vCPUs (AMD EPYC).", "r²SCAN+rVV10 single point with independent-particle optics, 2 runs (20 atoms, 48 k-points): 79 s (1 k-point for the optics, 66 empty bands) and 35 min (123 empty bands, k·p interpolation between the k-points) on 4 vCPUs (AMD EPYC).", "Together these used 2.8 vCPU-hours."]}}